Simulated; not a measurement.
{"formula": "ScHfPt4In2", "space_group": "P-6m2", "property": "electric field gradients and quadrupole couplings", "method": {"name": "r²SCAN", "program": "dft", "known_error": "These runs use's own PAW data, which differ from the ground state's."}, "notes": ["The gradients are for atoms at rest. Vzz is the tensor's principal value of largest size. A coupling is the size of eQVzz/h, for the isotope's tabulated quadrupole moment Q (Stone, IAEA, INDC(NDS)-0833, 2021). A site's number counts its element's sites in the structure's order.", "Spin–orbit coupling is left out, which can move the gradients at and beside Hf, Pt and In. In our tests it moved some heavy elements' by next to nothing, and Bi's in Bi₂Se₃ by over half."], "caution": "Some of these results are doubtful; see the notes after them.", "values": {"sites": {"Sc": {"Vzz_1e21_V_per_m2": -2.97, "asymmetry": 0.0, "isotope": "45Sc", "quadrupole_coupling_size_MHz": 15.8, "highest_NQR_line_MHz": 3.39}, "Hf": {"Vzz_1e21_V_per_m2": -17.6, "asymmetry": 0.0, "isotope": "177Hf", "quadrupole_coupling_size_MHz": 1433, "highest_NQR_line_MHz": 307}, "Pt1": {"Vzz_1e21_V_per_m2": -19.8, "asymmetry": 0.0, "Vzz_axis": "along c (along its bonds to Pt and Sc)"}, "Pt2": {"Vzz_1e21_V_per_m2": -13.8, "asymmetry": 0.0, "Vzz_axis": "along c (along its bonds to Hf and Pt)"}, "In": {"Vzz_1e21_V_per_m2": 20.4, "asymmetry": 0.0, "isotope": "115In", "quadrupole_coupling_size_MHz": 381, "highest_NQR_line_MHz": 63.4}}}, "structure": {"cell": {"a": 4.47, "c": 8.593}, "sites": [["Sc", "1a", 0, 0, 0], ["Hf", "1d", "1/3", "2/3", 0.5], ["Pt", "2g", 0, 0, 0.3434], ["Pt", "2h", "1/3", "2/3", 0.1616], ["In", "2i", "2/3", "1/3", 0.2423]], "relaxed_in": "r²SCAN", "starting_structure": "a calculated one from the Open Quantum Materials Database"}, "ground_state": {"method": "r²SCAN", "program": "dft", "energy_above_hull_meV_per_atom": 50, "magnetic_order": "none"}, "notes_on_the_results": {"notes": ["By Löwdin's projections in the DFT code, Pt1's d orbitals hold 9.02 electrons, and dxy + dx²−y² − (dxz + dyz)/2 − dz² is −0.05, with z along the axis of Vzz; Pt2's d orbitals hold 9.06 electrons, and dxy + dx²−y² − (dxz + dyz)/2 − dz² is −0.03, with z along the axis of Vzz. These counts move charge from anions to cations, so they compare only between sites with like neighbours, and to about 0.03 electron. A positive imbalance makes Vzz more positive, but uneven p orbitals, which aren't counted, often outweigh it.", "The gradient at Pt1 and Pt2 is what is left of large parts that cancel.", "At Sc, Hf and In, a coarser mesh of k-points may change the gradient by up to a quarter, or by 0.04 × 10²¹ V/m² where it is small.", "We haven't compared a gradient at Pt1 and Pt2 with measurement, so the known error doesn't cover it."]}, "run_times": {"this_property": ["r²SCAN single point with electric field gradients (8 atoms, 3,240 k-points): 66 s on 4 vCPUs (Intel Xeon).", "r²SCAN single point with electric field gradients on a coarser k-mesh as a check (8 atoms, 1,568 k-points): 54 s on 4 vCPUs (Intel Xeon).", "r²SCAN single point (8 atoms, 726 k-points): 18 s on 4 vCPUs (AMD EPYC).", "Together these used 9.2 vCPU-minutes."]}}